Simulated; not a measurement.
{"formula": "Ra2Ca2Bi2O", "space_group": "I4/mmm", "property": "band gap under pressure", "method": {"name": "r²SCAN+rVV10, from cells of slightly less and more volume with the shape and atoms relaxed, at 0 K", "program": "dft", "known_error": "In our tests of r²SCAN on nine mostly stiff crystals without moments, the gap's dE/d ln V was on average 1.0 eV from the measured one and its dE/dP 7 meV per GPa, though a soft crystal's error per GPa can be many times that."}, "notes": ["The remaining notes are on the crystal's structure and ground state.", "Nearly all the compounds of Ra from which the hull is built are copies of like elements' compounds, so a missing competing phase is likelier than usual.", "The ground state's two gaps alone don't show whether spin–orbit coupling has inverted the bands.", "Without spin–orbit coupling, the gap in r²SCAN+rVV10 of a compound of Pb, Bi or Po can be far wider than the real one, as it is in PbTe and Bi₂Te₃.", "With spin–orbit coupling a gap in r²SCAN+rVV10 is usually too narrow, unless the bands are inverted, so it needn't be nearer the real one than the gap without."], "caution": "Some of these results are doubtful; see the notes after them.", "values": {"gap_slope_with_pressure_meV_per_GPa": -67.7, "gap_slope_with_log_volume_eV": 2.62, "least_direct_gap_slope_with_log_volume_eV": 2.62, "hydrostatic_bulk_modulus_GPa": 38.7}, "structure": {"cell": {"a": 5.005, "c": 18.227}, "sites": [["Ra", "4e", 0, 0, 0.1646], ["Ca", "4c", 0, 0.5, 0], ["Bi", "4e", 0, 0, 0.3762], ["O", "2a", 0, 0, 0]], "relaxed_in": "r²SCAN+rVV10", "starting_structure": "a guess, made by putting other elements into another crystal's structure, with its cell estimated from like compounds, by learned potentials and a fit to DFT's volumes"}, "ground_state": {"method": "r²SCAN+rVV10", "program": "dft", "energy_above_hull_meV_per_atom": 0, "band_gap_eV": 0.71, "band_gap_with_spin_orbit_eV": 0.12, "magnetic_order": "none"}, "notes_on_the_results": {"notes": ["With 2% less and more volume (steps of 0.02 in ln V), and the shape and atoms relaxed, the pressure changes by +0.81 and −0.73 GPa, which is a bulk modulus of 38.7 GPa. Each 1% of volume changes a by 0.29% and c by 0.42%.", "The r²SCAN+rVV10 gap changes by −53 meV when squeezed and by +51 meV when stretched, so dE/d ln V is 2.62 eV and dE/dP is −67.7 meV per GPa.", "The gap stays direct, so the least direct gap has nearly the same slope.", "Spin–orbit coupling more than halves the gap in r²SCAN+rVV10, so these values, which leave it out, may be far off."]}, "run_times": {"this_property": ["r²SCAN+rVV10 relaxation in a fixed cell, 5 runs (7 atoms, 243 k-points): from 11 s (1 step) to 29 s (3 steps) on 16 vCPUs (Intel Xeon), summing to 1.9 min.", "r²SCAN+rVV10 single point with band energies, 3 runs (7 atoms, 100 k-points): from 21 s (bands at 18 k-points) to 30 s (bands at 27 k-points) on 4 vCPUs (Intel Xeon), summing to 73 s.", "Together these used 34 vCPU-minutes."]}}